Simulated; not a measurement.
{"formula": "Pd3Te", "space_group": "I-4", "property": "Bader charges", "method": {"name": "r²SCAN, with Bader's analysis of the density", "program": "our DFT code", "known_error": "In our tests on over 100 crystals, our DFT code's and VASP's mean charges of an element differed by 0.01 e in the median, and by about 0.3 e at most, in perchlorates, where our DFT code's match a calculation with all the electrons."}, "notes": ["A Bader charge is not an oxidation state: in a salt it's usually smaller, and in an alloy it also counts how the atoms share the space.", "Our own script averages the atoms' charges, and gives any maximum of the density on a bond between two like atoms of a non-metal or metalloid to those atoms.", "Electrons between the atoms, as in an electride, count as an atom's unless the density has a maximum there.", "The values leave out spin–orbit coupling."], "caution": "The crystal's structure or ground state is in some doubt; see the notes after the results.", "values": {"mean_charges_e": {"Pd": -0.11, "Te": 0.33}, "mean_basin_volumes_Å3": {"Pd": 17.0, "Te": 18.7}}, "structure": {"cell": {"a": 10.349, "c": 5.2}, "sites": [["Pd", "8g", 0.0303, 0.1391, 0.2248], ["Pd", "8g", 0.0722, 0.6114, 0.0382], ["Pd", "8g", 0.1791, 0.7217, 0.4783], ["Te", "8g", 0.0404, 0.2213, 0.722]], "relaxed_in": "r²SCAN", "starting_structure": "a calculated one from the Alexandria database"}, "ground_state": {"method": "r²SCAN", "program": "our DFT code", "energy_above_hull_meV_per_atom": 35, "magnetic_order": "none"}, "notes_on_the_results": {"notes": ["The remaining notes are on the crystal's structure and ground state.", "Learned potentials relaxed some other structures of this formula and put them higher, and DFT didn't calculate them, so one may still be lower."]}, "run_times": {"this_property": ["Our DFT code, r²SCAN single point with Bader charges (16 atoms, 320 k-points): 37 s on 16 vCPUs (AMD EPYC)."]}}